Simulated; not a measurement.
{"material": "amorphous Zr₀.₈Ta₀.₂O₂.₁ on GaN", "family": "amorphous insulators on GaN and silicon carbide", "design": {"channel": "GaN", "host": "Zr", "guest": "Ta", "share": 0.2, "nitrogen": 0}, "what": "one periodic stack of amorphous Zr₀.₈Ta₀.₂O₂.₁ and GaN(0001), with two interfaces", "formula": "Ga120Ta6Zr24H18N120O72", "method": "Quenched from the melt with the learned potential PET-MAD, and partly relaxed in r²SCAN with the channel's inner planes held. The barriers use this stack's line-up, HSE06 edges for the channel, and dielectric-dependent PBE0 edges for the vibrating glass. The channel is two mirrored halves, whose backs are capped with hydrogen and face each other across a gap.", "check_against_measurements": {"summary": "Barriers for holes were compared with 18 photoemission values from three groups, mostly of simple oxides on GaN. A change of insulator within one group's values was 0.63 eV off, against 1.03 eV for predicting no change, but among the metal oxides alone it was hardly better than predicting no change. Barriers for electrons failed the same check (1.6 eV off, no better than no change), and oxynitrides, the interface's own dipole and the other properties are unchecked.", "properties": {"barrier for holes": {"bar": "missed, with an error in a change of 0.63 eV, where 0.5 was allowed and predicting no change gives 1.03", "least_change_taken_as_resolved": "0.65 eV"}}, "failed": {"barrier for electrons": "an error in a change of 1.63 eV, against a bar of 0.50 and 1.60 for predicting no change"}}, "known_limit": "Against 12 measured cases on GaN and SiC, ten of this method's conduction edges were within about 0.8 eV, as often high as low. MgO's was about 3 eV too low, and that of an oxide of Al and Ti 1.5 eV too high. So a change in the barrier for electrons between insulators was no better than predicting none.", "caveats": ["By our own rule, a cell is partly crystallised if its cations' strongest Bragg peak is over half a perfect crystal's. Glassy ones have 0.15 to 0.4 of it, and some lie between.", "The hybrid's gaps of these glasses can miss those of real films by about 2 eV either way. Silica's is 9.9 eV against a measured 8.9 (Afanas'ev and Stesmans, 2000), and MgO's barriers on GaN are 2.3 eV for holes and 0.1 for electrons, against a measured 1.2 and 2.8 (Supardan and colleagues, 2019)."], "against_photoemission": "This very pair wasn't compared. In the check's ZrO₂ on GaN, the insulator's conduction edge over the channel's valence edge is 0.32 eV below one group's measured value, and the barrier for holes is 0.75 eV above one group's measured value. This design may miss by another amount.", "quench_ps": 13.8, "partly_crystallised": false, "strongest_bragg_peak_of_the_cations": 0.383, "barriers_ev": {"electrons": 1.52, "holes": 0.874}, "r2scan_gap_at_one_k_point_ev": 2.375, "largest_force_left_ev_angstrom": 0.049, "structure_from_learned_potential": {"lattice_angstrom": [[9.567, 5.524, 0.0], [-9.567, 5.524, 0.0], [0.0, 0.0, 43.723]], "sites_fractional": [["Ga", 0.9947, 0.5011, 0.6438], ["Ga", 0.1559, 0.8336, 0.6426], ["Ga", 0.9942, 0.0016, 0.6408], ["Ga", 0.159, 0.3298, 0.6425], ["Ga", 0.3216, 0.6631, 0.6397], ["Ga", 0.3303, 0.1733, 0.6437], ["Ga", 0.4959, 0.5078, 0.6432], ["Ga", 0.664, 0.8379, 0.6423], ["Ga", 0.4957, 0.9998, 0.6346], ["Ga", 0.6636, 0.34, 0.6417], ["Ga", 0.8306, 0.6702, 0.6403], ["Ga", 0.8337, 0.1674, 0.6425], ["N", 0.1581, 0.6683, 0.6269], ["N", 0.3284, 0.0025, 0.6289], ["N", 0.1642, 0.1654, 0.6267], ["N", 0.3269, 0.4978, 0.6274], ["N", 0.4924, 0.8315, 0.6262], ["N", 0.4966, 0.3392, 0.6281], ["N", 0.6623, 0.6708, 0.627], ["N", 0.8271, 0.0017, 0.6263], ["N", 0.6638, 0.1695, 0.6282], ["N", 0.8313, 0.5025, 0.6268], ["N", 0.9954, 0.8363, 0.6259], ["N", 0.9957, 0.3364, 0.6272], ["Ga", 0.1645, 0.6664, 0.5825], ["Ga", 0.3305, 0.0003, 0.5823], ["Ga", 0.1664, 0.1666, 0.5825], ["Ga", 0.3326, 0.4987, 0.5826], ["Ga", 0.4995, 0.8316, 0.5814], ["Ga", 0.4994, 0.3345, 0.583], ["Ga", 0.6659, 0.6669, 0.5825], ["Ga", 0.8326, 0.0002, 0.5822], ["Ga", 0.6686, 0.1689, 0.5821], ["Ga", 0.8342, 0.5007, 0.5825], ["Ga", 0.9993, 0.8337, 0.582], ["Ga", 0.0, 0.3344, 0.5828], ["N", 0.0, 0.5, 0.5677], ["N", 0.1667, 0.8333, 0.5677], ["N", 0.0, 0.0, 0.5677], ["N", 0.1667, 0.3333, 0.5677], ["N", 0.3333, 0.6667, 0.5677], ["N", 0.3333, 0.1667, 0.5677], ["N", 0.5, 0.5, 0.5677], ["N", 0.6667, 0.8333, 0.5677], ["N", 0.5, 0.0, 0.5677], ["N", 0.6667, 0.3333, 0.5677], ["N", 0.8333, 0.6667, 0.5677], ["N", 0.8333, 0.1667, 0.5677], ["Ga", 0.0, 0.5, 0.5229], ["Ga", 0.1667, 0.8333, 0.5229], ["Ga", 0.0, 0.0, 0.5229], ["Ga", 0.1667, 0.3333, 0.5229], ["Ga", 0.3333, 0.6667, 0.5229], ["Ga", 0.3333, 0.1667, 0.5229], ["Ga", 0.5, 0.5, 0.5229], ["Ga", 0.6667, 0.8333, 0.5229], ["Ga", 0.5, 0.0, 0.5229], ["Ga", 0.6667, 0.3333, 0.5229], ["Ga", 0.8333, 0.6667, 0.5229], ["Ga", 0.8333, 0.1667, 0.5229], ["N", 0.1667, 0.6667, 0.5083], ["N", 0.3333, 1.0, 0.5083], ["N", 0.1667, 0.1667, 0.5083], ["N", 0.3333, 0.5, 0.5083], ["N", 0.5, 0.8333, 0.5083], ["N", 0.5, 0.3333, 0.5083], ["N", 0.6667, 0.6667, 0.5083], ["N", 0.8333, 1.0, 0.5083], ["N", 0.6667, 0.1667, 0.5083], ["N", 0.8333, 0.5, 0.5083], ["N", 0.0, 0.8333, 0.5083], ["N", 1.0, 0.3333, 0.5083], ["Ga", 0.1667, 0.6667, 0.4635], ["Ga", 0.3333, 1.0, 0.4635], ["Ga", 0.1667, 0.1667, 0.4635], ["Ga", 0.3333, 0.5, 0.4635], ["Ga", 0.5, 0.8333, 0.4635], ["Ga", 0.5, 0.3333, 0.4635], ["Ga", 0.6667, 0.6667, 0.4635], ["Ga", 0.8333, 1.0, 0.4635], ["Ga", 0.6667, 0.1667, 0.4635], ["Ga", 0.8333, 0.5, 0.4635], ["Ga", 0.0, 0.8333, 0.4635], ["Ga", 1.0, 0.3333, 0.4635], ["N", 0.0, 0.5, 0.4489], ["N", 0.1667, 0.8333, 0.4489], ["N", 0.0, 0.0, 0.4489], ["N", 0.1667, 0.3333, 0.4489], ["N", 0.3333, 0.6667, 0.4489], ["N", 0.3333, 0.1667, 0.4489], ["N", 0.5, 0.5, 0.4489], ["N", 0.6667, 0.8333, 0.4489], ["N", 0.5, 0.0, 0.4489], ["N", 0.6667, 0.3333, 0.4489], ["N", 0.8333, 0.6667, 0.4489], ["N", 0.8333, 0.1667, 0.4489], ["Ga", 0.0, 0.5, 0.4041], ["Ga", 0.1667, 0.8333, 0.4041], ["Ga", 0.0, 0.0, 0.4041], ["Ga", 0.1667, 0.3333, 0.4041], ["Ga", 0.3333, 0.6667, 0.4041], ["Ga", 0.3333, 0.1667, 0.4041], ["Ga", 0.5, 0.5, 0.4041], ["Ga", 0.6667, 0.8333, 0.4041], ["Ga", 0.5, 0.0, 0.4041], ["Ga", 0.6667, 0.3333, 0.4041], ["Ga", 0.8333, 0.6667, 0.4041], ["Ga", 0.8333, 0.1667, 0.4041], ["N", 0.1667, 0.6667, 0.3895], ["N", 0.3333, 1.0, 0.3895], ["N", 0.1667, 0.1667, 0.3895], ["N", 0.3333, 0.5, 0.3895], ["N", 0.5, 0.8333, 0.3895], ["N", 0.5, 0.3333, 0.3895], ["N", 0.6667, 0.6667, 0.3895], ["N", 0.8333, 1.0, 0.3895], ["N", 0.6667, 0.1667, 0.3895], ["N", 0.8333, 0.5, 0.3895], ["N", 0.0, 0.8333, 0.3895], ["N", 1.0, 0.3333, 0.3895], ["H", 0.3333, 1.0, 0.3661], ["H", 0.1667, 0.1667, 0.3661], ["H", 0.3333, 0.5, 0.3661], ["H", 0.5, 0.8333, 0.3661], ["H", 0.6667, 0.6667, 0.3661], ["H", 0.6667, 0.1667, 0.3661], ["H", 0.8333, 0.5, 0.3661], ["H", 0.0, 0.8333, 0.3661], ["H", 1.0, 0.3333, 0.3661], ["Ga", 0.9997, 0.4962, 0.9998], ["Ga", 0.1719, 0.8338, 0.0001], ["Ga", 0.0044, 0.0005, 0.9987], ["Ga", 0.1667, 0.3307, 0.0014], ["Ga", 0.346, 0.6651, 0.9979], ["Ga", 0.3326, 0.1649, 0.0039], ["Ga", 0.499, 0.4976, 0.9997], ["Ga", 0.6705, 0.832, 0.0001], ["Ga", 0.5049, 0.9975, 0.0015], ["Ga", 0.6699, 0.3338, 0.0019], ["Ga", 0.8379, 0.6689, 0.9987], ["Ga", 0.8354, 0.1669, 0.9993], ["N", 0.1737, 0.6645, 0.0122], ["N", 0.3381, 0.9982, 0.0152], ["N", 0.1657, 0.1641, 0.0162], ["N", 0.3337, 0.4965, 0.015], ["N", 0.5044, 0.831, 0.0156], ["N", 0.5022, 0.3332, 0.0154], ["N", 0.6683, 0.664, 0.0136], ["N", 0.8378, 0.0012, 0.0141], ["N", 0.67, 0.1669, 0.0151], ["N", 0.8358, 0.5026, 0.0148], ["N", 0.0046, 0.8346, 0.0145], ["N", 0.9989, 0.3321, 0.0151], ["Ga", 0.1682, 0.6661, 0.0582], ["Ga", 0.334, 0.9991, 0.0598], ["Ga", 0.1655, 0.166, 0.06], ["Ga", 0.3335, 0.4999, 0.0593], ["Ga", 0.5004, 0.8323, 0.0596], ["Ga", 0.5007, 0.3341, 0.0598], ["Ga", 0.6671, 0.6663, 0.0588], ["Ga", 0.8344, 0.0006, 0.0588], ["Ga", 0.6676, 0.1666, 0.0596], ["Ga", 0.8341, 0.5011, 0.0593], ["Ga", 0.0005, 0.8339, 0.059], ["Ga", 0.9994, 0.333, 0.0594], ["N", 0.0, 0.5, 0.074], ["N", 0.1667, 0.8333, 0.074], ["N", 0.0, 0.0, 0.074], ["N", 0.1667, 0.3333, 0.074], ["N", 0.3333, 0.6667, 0.074], ["N", 0.3333, 0.1667, 0.074], ["N", 0.5, 0.5, 0.074], ["N", 0.6667, 0.8333, 0.074], ["N", 0.5, 0.0, 0.074], ["N", 0.6667, 0.3333, 0.074], ["N", 0.8333, 0.6667, 0.074], ["N", 0.8333, 0.1667, 0.074], ["Ga", 0.0, 0.5, 0.1188], ["Ga", 0.1667, 0.8333, 0.1188], ["Ga", 0.0, 0.0, 0.1188], ["Ga", 0.1667, 0.3333, 0.1188], ["Ga", 0.3333, 0.6667, 0.1188], ["Ga", 0.3333, 0.1667, 0.1188], ["Ga", 0.5, 0.5, 0.1188], ["Ga", 0.6667, 0.8333, 0.1188], ["Ga", 0.5, 0.0, 0.1188], ["Ga", 0.6667, 0.3333, 0.1188], ["Ga", 0.8333, 0.6667, 0.1188], ["Ga", 0.8333, 0.1667, 0.1188], ["N", 0.1667, 0.6667, 0.1334], ["N", 0.3333, 1.0, 0.1334], ["N", 0.1667, 0.1667, 0.1334], ["N", 0.3333, 0.5, 0.1334], ["N", 0.5, 0.8333, 0.1334], ["N", 0.5, 0.3333, 0.1334], ["N", 0.6667, 0.6667, 0.1334], ["N", 0.8333, 1.0, 0.1334], ["N", 0.6667, 0.1667, 0.1334], ["N", 0.8333, 0.5, 0.1334], ["N", 0.0, 0.8333, 0.1334], ["N", 1.0, 0.3333, 0.1334], ["Ga", 0.1667, 0.6667, 0.1782], ["Ga", 0.3333, 1.0, 0.1782], ["Ga", 0.1667, 0.1667, 0.1782], ["Ga", 0.3333, 0.5, 0.1782], ["Ga", 0.5, 0.8333, 0.1782], ["Ga", 0.5, 0.3333, 0.1782], ["Ga", 0.6667, 0.6667, 0.1782], ["Ga", 0.8333, 1.0, 0.1782], ["Ga", 0.6667, 0.1667, 0.1782], ["Ga", 0.8333, 0.5, 0.1782], ["Ga", 0.0, 0.8333, 0.1782], ["Ga", 1.0, 0.3333, 0.1782], ["N", 0.0, 0.5, 0.1928], ["N", 0.1667, 0.8333, 0.1928], ["N", 0.0, 0.0, 0.1928], ["N", 0.1667, 0.3333, 0.1928], ["N", 0.3333, 0.6667, 0.1928], ["N", 0.3333, 0.1667, 0.1928], ["N", 0.5, 0.5, 0.1928], ["N", 0.6667, 0.8333, 0.1928], ["N", 0.5, 0.0, 0.1928], ["N", 0.6667, 0.3333, 0.1928], ["N", 0.8333, 0.6667, 0.1928], ["N", 0.8333, 0.1667, 0.1928], ["Ga", 0.0, 0.5, 0.2376], ["Ga", 0.1667, 0.8333, 0.2376], ["Ga", 0.0, 0.0, 0.2376], ["Ga", 0.1667, 0.3333, 0.2376], ["Ga", 0.3333, 0.6667, 0.2376], ["Ga", 0.3333, 0.1667, 0.2376], ["Ga", 0.5, 0.5, 0.2376], ["Ga", 0.6667, 0.8333, 0.2376], ["Ga", 0.5, 0.0, 0.2376], ["Ga", 0.6667, 0.3333, 0.2376], ["Ga", 0.8333, 0.6667, 0.2376], ["Ga", 0.8333, 0.1667, 0.2376], ["N", 0.1667, 0.6667, 0.2522], ["N", 0.3333, 1.0, 0.2522], ["N", 0.1667, 0.1667, 0.2522], ["N", 0.3333, 0.5, 0.2522], ["N", 0.5, 0.8333, 0.2522], ["N", 0.5, 0.3333, 0.2522], ["N", 0.6667, 0.6667, 0.2522], ["N", 0.8333, 1.0, 0.2522], ["N", 0.6667, 0.1667, 0.2522], ["N", 0.8333, 0.5, 0.2522], ["N", 0.0, 0.8333, 0.2522], ["N", 1.0, 0.3333, 0.2522], ["H", 0.3333, 1.0, 0.2756], ["H", 0.1667, 0.1667, 0.2756], ["H", 0.3333, 0.5, 0.2756], ["H", 0.5, 0.8333, 0.2756], ["H", 0.6667, 0.6667, 0.2756], ["H", 0.6667, 0.1667, 0.2756], ["H", 0.8333, 0.5, 0.2756], ["H", 0.0, 0.8333, 0.2756], ["H", 1.0, 0.3333, 0.2756], ["Zr", 0.0116, 0.1553, 0.7142], ["O", 0.3787, 0.8272, 0.7265], ["Zr", 0.4508, 0.9588, 0.7632], ["O", 0.3208, 0.1592, 0.9619], ["O", 0.7856, 0.9446, 0.8196], ["O", 0.6581, 0.6211, 0.9128], ["Zr", 0.9465, 0.8857, 0.8351], ["O", 0.7125, 0.8528, 0.9583], ["O", 0.7725, 0.6839, 0.7391], ["O", 0.881, 0.2752, 0.8044], ["Zr", 0.9552, 0.8385, 0.7125], ["Zr", 0.5995, 0.287, 0.7641], ["O", 0.9483, 0.2786, 0.7399], ["O", 0.5613, 0.8092, 0.9074], ["Ta", 0.526, 0.1224, 0.8746], ["Ta", 0.3066, 0.1919, 0.7268], ["O", 0.9572, 0.9828, 0.6818], ["O", 0.0213, 0.8383, 0.9091], ["O", 0.1601, 0.6666, 0.9012], ["Zr", 0.4771, 0.7138, 0.708], ["O", 0.8091, 0.8212, 0.8704], ["Zr", 0.8283, 0.8093, 0.9227], ["O", 0.6603, 0.3247, 0.9592], ["Zr", 0.7254, 0.8341, 0.7705], ["O", 0.1378, 0.3082, 0.9607], ["O", 0.3839, 0.1067, 0.7537], ["Ta", 0.3676, 0.5427, 0.8295], ["O", 0.695, 0.2387, 0.8484], ["O", 0.7184, 0.4442, 0.7941], ["O", 0.8582, 0.7736, 0.7945], ["Zr", 0.0621, 0.4174, 0.775], ["O", 0.4483, 0.2311, 0.8583], ["O", 0.2824, 0.5194, 0.9116], ["O", 0.5338, 0.7057, 0.8163], ["O", 0.6588, 0.1202, 0.9075], ["O", 0.8213, 0.6743, 0.6824], ["O", 0.7829, 0.4528, 0.7385], ["O", 0.5982, 0.9821, 0.8533], ["O", 0.5364, 0.9775, 0.9609], ["O", 0.2967, 0.6483, 0.6816], ["Zr", 0.8384, 0.4278, 0.8299], ["O", 0.839, 0.1738, 0.6846], ["O", 0.3504, 0.1961, 0.6854], ["O", 0.0356, 0.7333, 0.7395], ["O", 0.2027, 0.2744, 0.7399], ["O", 0.2402, 0.4675, 0.7974], ["Zr", 0.2373, 0.795, 0.8369], ["O", 0.512, 0.5467, 0.686], ["O", 0.6237, 0.3237, 0.9], ["O", 0.8289, 0.1639, 0.9556], ["O", 0.8716, 0.9561, 0.7404], ["O", 0.1542, 0.1469, 0.9035], ["O", 0.6331, 0.9594, 0.7754], ["Zr", 0.5835, 0.4664, 0.8703], ["Zr", 0.6302, 0.8176, 0.8566], ["O", 0.5639, 0.1326, 0.7952], ["O", 0.4229, 0.6657, 0.9598], ["O", 0.3209, 0.8456, 0.7961], ["Ta", 0.1361, 0.5, 0.8832], ["O", 0.1771, 0.8437, 0.9575], ["O", 0.868, 0.6965, 0.957], ["Zr", 0.2589, 0.2351, 0.8628], ["O", 0.2922, 0.6491, 0.8511], ["Zr", 0.4846, 0.2983, 0.9351], ["Zr", 0.0189, 0.185, 0.9298], ["O", 0.5012, 0.3675, 0.7374], ["O", 0.6254, 0.8462, 0.6827], ["O", 0.4257, 0.4082, 0.834], ["O", 0.019, 0.5, 0.8519], ["O", 0.4154, 0.3845, 0.9032], ["Zr", 0.7103, 0.0924, 0.814], ["O", 0.8389, 0.0045, 0.9125], ["O", 0.0582, 0.7911, 0.8358], ["O", 0.5504, 0.7057, 0.748], ["O", 0.1528, 0.5559, 0.7432], ["O", 0.4857, 0.4703, 0.9575], ["O", 0.8748, 0.5139, 0.9059], ["O", 0.761, 0.5381, 0.8501], ["Zr", 0.1923, 0.0048, 0.9304], ["O", 0.1292, 0.0283, 0.7246], ["O", 0.1087, 0.0793, 0.8395], ["O", 0.9921, 0.5449, 0.7926], ["Ta", 0.4643, 0.5931, 0.9245], ["O", 0.9912, 0.5007, 0.6868], ["O", 0.3906, 0.0978, 0.9115], ["Zr", 0.8024, 0.3354, 0.9258], ["Zr", 0.8166, 0.3106, 0.7106], ["O", 0.0222, 0.0107, 0.9556], ["O", 0.3586, 0.9609, 0.8612], ["Zr", 0.8805, 0.6219, 0.7708], ["O", 0.6466, 0.1761, 0.7354], ["O", 0.9668, 0.4868, 0.9581], ["O", 0.1222, 0.8184, 0.684], ["O", 0.6832, 0.367, 0.6836], ["O", 0.2058, 0.3873, 0.8588], ["O", 0.1269, 0.2813, 0.6821], ["Ta", 0.6606, 0.9743, 0.9329], ["Zr", 0.157, 0.6772, 0.7101], ["O", 0.5026, 0.6103, 0.8704], ["Zr", 0.66, 0.5163, 0.7088], ["Zr", 0.0191, 0.6632, 0.9314], ["O", 0.9896, 0.3349, 0.9051]]}, "structure_after_r2scan": {"lattice_angstrom": [[9.567, 5.524, 0.0], [-9.567, 5.524, 0.0], [0.0, 0.0, 43.723]], "sites_fractional": [["Ga", 0.9958, 0.5008, 0.6439], ["Ga", 0.1568, 0.833, 0.6426], ["Ga", 0.9947, 0.001, 0.641], ["Ga", 0.1601, 0.3292, 0.6428], ["Ga", 0.3226, 0.6628, 0.6398], ["Ga", 0.3315, 0.1729, 0.6438], ["Ga", 0.4971, 0.5073, 0.6432], ["Ga", 0.6645, 0.8376, 0.6424], ["Ga", 0.4967, 0.9998, 0.635], ["Ga", 0.6647, 0.3397, 0.6418], ["Ga", 0.8314, 0.6699, 0.6405], ["Ga", 0.8344, 0.1675, 0.6423], ["N", 0.1591, 0.6679, 0.6269], ["N", 0.3291, 0.0023, 0.6287], ["N", 0.1649, 0.1649, 0.6269], ["N", 0.328, 0.4974, 0.6275], ["N", 0.4931, 0.8313, 0.6262], ["N", 0.4977, 0.339, 0.6281], ["N", 0.6634, 0.6708, 0.627], ["N", 0.8279, 0.0017, 0.6263], ["N", 0.6646, 0.1696, 0.6281], ["N", 0.8324, 0.5027, 0.6268], ["N", 0.996, 0.8359, 0.626], ["N", 0.9972, 0.3363, 0.6273], ["Ga", 0.1646, 0.6663, 0.5826], ["Ga", 0.3306, 0.0003, 0.5824], ["Ga", 0.1664, 0.1665, 0.5827], ["Ga", 0.3326, 0.4985, 0.5828], ["Ga", 0.4995, 0.8316, 0.5815], ["Ga", 0.4996, 0.3346, 0.5831], ["Ga", 0.6662, 0.667, 0.5827], ["Ga", 0.8327, 0.0001, 0.5823], ["Ga", 0.6686, 0.1689, 0.5822], ["Ga", 0.8344, 0.5009, 0.5826], ["Ga", 0.9992, 0.8337, 0.5821], ["Ga", 0.0003, 0.3345, 0.583], ["N", 0.0, 0.5, 0.5677], ["N", 0.1667, 0.8333, 0.5677], ["N", 0.0, 0.0, 0.5677], ["N", 0.1667, 0.3333, 0.5677], ["N", 0.3333, 0.6667, 0.5677], ["N", 0.3333, 0.1667, 0.5677], ["N", 0.5, 0.5, 0.5677], ["N", 0.6667, 0.8333, 0.5677], ["N", 0.5, 0.0, 0.5677], ["N", 0.6667, 0.3333, 0.5677], ["N", 0.8333, 0.6667, 0.5677], ["N", 0.8333, 0.1667, 0.5677], ["Ga", 0.0, 0.5, 0.5229], ["Ga", 0.1667, 0.8333, 0.5229], ["Ga", 0.0, 0.0, 0.5229], ["Ga", 0.1667, 0.3333, 0.5229], ["Ga", 0.3333, 0.6667, 0.5229], ["Ga", 0.3333, 0.1667, 0.5229], ["Ga", 0.5, 0.5, 0.5229], ["Ga", 0.6667, 0.8333, 0.5229], ["Ga", 0.5, 0.0, 0.5229], ["Ga", 0.6667, 0.3333, 0.5229], ["Ga", 0.8333, 0.6667, 0.5229], ["Ga", 0.8333, 0.1667, 0.5229], ["N", 0.1667, 0.6667, 0.5083], ["N", 0.3333, 1.0, 0.5083], ["N", 0.1667, 0.1667, 0.5083], ["N", 0.3333, 0.5, 0.5083], ["N", 0.5, 0.8333, 0.5083], ["N", 0.5, 0.3333, 0.5083], ["N", 0.6667, 0.6667, 0.5083], ["N", 0.8333, 1.0, 0.5083], ["N", 0.6667, 0.1667, 0.5083], ["N", 0.8333, 0.5, 0.5083], ["N", 0.0, 0.8333, 0.5083], ["N", 1.0, 0.3333, 0.5083], ["Ga", 0.1667, 0.6667, 0.4635], ["Ga", 0.3333, 1.0, 0.4635], ["Ga", 0.1667, 0.1667, 0.4635], ["Ga", 0.3333, 0.5, 0.4635], ["Ga", 0.5, 0.8333, 0.4635], ["Ga", 0.5, 0.3333, 0.4635], ["Ga", 0.6667, 0.6667, 0.4635], ["Ga", 0.8333, 1.0, 0.4635], ["Ga", 0.6667, 0.1667, 0.4635], ["Ga", 0.8333, 0.5, 0.4635], ["Ga", 0.0, 0.8333, 0.4635], ["Ga", 1.0, 0.3333, 0.4635], ["N", 0.0, 0.5, 0.4489], ["N", 0.1667, 0.8333, 0.4489], ["N", 0.0, 0.0, 0.4489], ["N", 0.1667, 0.3333, 0.4489], ["N", 0.3333, 0.6667, 0.4489], ["N", 0.3333, 0.1667, 0.4489], ["N", 0.5, 0.5, 0.4489], ["N", 0.6667, 0.8333, 0.4489], ["N", 0.5, 0.0, 0.4489], ["N", 0.6667, 0.3333, 0.4489], ["N", 0.8333, 0.6667, 0.4489], ["N", 0.8333, 0.1667, 0.4489], ["Ga", 0.0, 0.5, 0.4041], ["Ga", 0.1667, 0.8333, 0.4041], ["Ga", 0.0, 0.0, 0.4041], ["Ga", 0.1667, 0.3333, 0.4041], ["Ga", 0.3333, 0.6667, 0.4041], ["Ga", 0.3333, 0.1667, 0.4041], ["Ga", 0.5, 0.5, 0.4041], ["Ga", 0.6667, 0.8333, 0.4041], ["Ga", 0.5, 0.0, 0.4041], ["Ga", 0.6667, 0.3333, 0.4041], ["Ga", 0.8333, 0.6667, 0.4041], ["Ga", 0.8333, 0.1667, 0.4041], ["N", 0.1667, 0.6667, 0.3895], ["N", 0.3333, 1.0, 0.3895], ["N", 0.1667, 0.1667, 0.3895], ["N", 0.3333, 0.5, 0.3895], ["N", 0.5, 0.8333, 0.3895], ["N", 0.5, 0.3333, 0.3895], ["N", 0.6667, 0.6667, 0.3895], ["N", 0.8333, 1.0, 0.3895], ["N", 0.6667, 0.1667, 0.3895], ["N", 0.8333, 0.5, 0.3895], ["N", 0.0, 0.8333, 0.3895], ["N", 1.0, 0.3333, 0.3895], ["H", 0.3333, 1.0, 0.3661], ["H", 0.1667, 0.1667, 0.3661], ["H", 0.3333, 0.5, 0.3661], ["H", 0.5, 0.8333, 0.3661], ["H", 0.6667, 0.6667, 0.3661], ["H", 0.6667, 0.1667, 0.3661], ["H", 0.8333, 0.5, 0.3661], ["H", 0.0, 0.8333, 0.3661], ["H", 1.0, 0.3333, 0.3661], ["Ga", 0.0009, 0.496, 0.9997], ["Ga", 0.1731, 0.8331, 0.0], ["Ga", 0.0058, 0.9998, 0.9985], ["Ga", 0.1677, 0.3303, 0.0012], ["Ga", 0.3476, 0.6646, 0.9978], ["Ga", 0.3338, 0.1644, 0.0036], ["Ga", 0.5003, 0.497, 0.9997], ["Ga", 0.6722, 0.8315, 1.0], ["Ga", 0.5063, 0.9968, 0.0013], ["Ga", 0.6713, 0.333, 0.0017], ["Ga", 0.8393, 0.6682, 0.9984], ["Ga", 0.8367, 0.1663, 0.9991], ["N", 0.1749, 0.664, 0.0121], ["N", 0.3395, 0.9978, 0.015], ["N", 0.1671, 0.1637, 0.0159], ["N", 0.3351, 0.496, 0.0149], ["N", 0.5061, 0.8304, 0.0155], ["N", 0.5035, 0.3325, 0.0152], ["N", 0.6699, 0.6635, 0.0136], ["N", 0.8394, 0.001, 0.0139], ["N", 0.6714, 0.1662, 0.015], ["N", 0.837, 0.5021, 0.0147], ["N", 0.0058, 0.834, 0.0143], ["N", 0.0001, 0.3316, 0.0149], ["Ga", 0.1684, 0.6661, 0.0582], ["Ga", 0.3341, 0.9991, 0.0597], ["Ga", 0.1656, 0.1659, 0.0599], ["Ga", 0.3335, 0.4998, 0.0592], ["Ga", 0.5006, 0.8323, 0.0595], ["Ga", 0.5008, 0.334, 0.0597], ["Ga", 0.6673, 0.6663, 0.0587], ["Ga", 0.8346, 0.0006, 0.0588], ["Ga", 0.6677, 0.1665, 0.0595], ["Ga", 0.8341, 0.5011, 0.0592], ["Ga", 0.0005, 0.8338, 0.0589], ["Ga", 0.9994, 0.3329, 0.0593], ["N", 0.0, 0.5, 0.074], ["N", 0.1667, 0.8333, 0.074], ["N", 0.0, 0.0, 0.074], ["N", 0.1667, 0.3333, 0.074], ["N", 0.3333, 0.6667, 0.074], ["N", 0.3333, 0.1667, 0.074], ["N", 0.5, 0.5, 0.074], ["N", 0.6667, 0.8333, 0.074], ["N", 0.5, 0.0, 0.074], ["N", 0.6667, 0.3333, 0.074], ["N", 0.8333, 0.6667, 0.074], ["N", 0.8333, 0.1667, 0.074], ["Ga", 0.0, 0.5, 0.1188], ["Ga", 0.1667, 0.8333, 0.1188], ["Ga", 0.0, 0.0, 0.1188], ["Ga", 0.1667, 0.3333, 0.1188], ["Ga", 0.3333, 0.6667, 0.1188], ["Ga", 0.3333, 0.1667, 0.1188], ["Ga", 0.5, 0.5, 0.1188], ["Ga", 0.6667, 0.8333, 0.1188], ["Ga", 0.5, 0.0, 0.1188], ["Ga", 0.6667, 0.3333, 0.1188], ["Ga", 0.8333, 0.6667, 0.1188], ["Ga", 0.8333, 0.1667, 0.1188], ["N", 0.1667, 0.6667, 0.1334], ["N", 0.3333, 1.0, 0.1334], ["N", 0.1667, 0.1667, 0.1334], ["N", 0.3333, 0.5, 0.1334], ["N", 0.5, 0.8333, 0.1334], ["N", 0.5, 0.3333, 0.1334], ["N", 0.6667, 0.6667, 0.1334], ["N", 0.8333, 1.0, 0.1334], ["N", 0.6667, 0.1667, 0.1334], ["N", 0.8333, 0.5, 0.1334], ["N", 0.0, 0.8333, 0.1334], ["N", 1.0, 0.3333, 0.1334], ["Ga", 0.1667, 0.6667, 0.1782], ["Ga", 0.3333, 1.0, 0.1782], ["Ga", 0.1667, 0.1667, 0.1782], ["Ga", 0.3333, 0.5, 0.1782], ["Ga", 0.5, 0.8333, 0.1782], ["Ga", 0.5, 0.3333, 0.1782], ["Ga", 0.6667, 0.6667, 0.1782], ["Ga", 0.8333, 1.0, 0.1782], ["Ga", 0.6667, 0.1667, 0.1782], ["Ga", 0.8333, 0.5, 0.1782], ["Ga", 0.0, 0.8333, 0.1782], ["Ga", 1.0, 0.3333, 0.1782], ["N", 0.0, 0.5, 0.1928], ["N", 0.1667, 0.8333, 0.1928], ["N", 0.0, 0.0, 0.1928], ["N", 0.1667, 0.3333, 0.1928], ["N", 0.3333, 0.6667, 0.1928], ["N", 0.3333, 0.1667, 0.1928], ["N", 0.5, 0.5, 0.1928], ["N", 0.6667, 0.8333, 0.1928], ["N", 0.5, 0.0, 0.1928], ["N", 0.6667, 0.3333, 0.1928], ["N", 0.8333, 0.6667, 0.1928], ["N", 0.8333, 0.1667, 0.1928], ["Ga", 0.0, 0.5, 0.2376], ["Ga", 0.1667, 0.8333, 0.2376], ["Ga", 0.0, 0.0, 0.2376], ["Ga", 0.1667, 0.3333, 0.2376], ["Ga", 0.3333, 0.6667, 0.2376], ["Ga", 0.3333, 0.1667, 0.2376], ["Ga", 0.5, 0.5, 0.2376], ["Ga", 0.6667, 0.8333, 0.2376], ["Ga", 0.5, 0.0, 0.2376], ["Ga", 0.6667, 0.3333, 0.2376], ["Ga", 0.8333, 0.6667, 0.2376], ["Ga", 0.8333, 0.1667, 0.2376], ["N", 0.1667, 0.6667, 0.2522], ["N", 0.3333, 1.0, 0.2522], ["N", 0.1667, 0.1667, 0.2522], ["N", 0.3333, 0.5, 0.2522], ["N", 0.5, 0.8333, 0.2522], ["N", 0.5, 0.3333, 0.2522], ["N", 0.6667, 0.6667, 0.2522], ["N", 0.8333, 1.0, 0.2522], ["N", 0.6667, 0.1667, 0.2522], ["N", 0.8333, 0.5, 0.2522], ["N", 0.0, 0.8333, 0.2522], ["N", 1.0, 0.3333, 0.2522], ["H", 0.3333, 1.0, 0.2756], ["H", 0.1667, 0.1667, 0.2756], ["H", 0.3333, 0.5, 0.2756], ["H", 0.5, 0.8333, 0.2756], ["H", 0.6667, 0.6667, 0.2756], ["H", 0.6667, 0.1667, 0.2756], ["H", 0.8333, 0.5, 0.2756], ["H", 0.0, 0.8333, 0.2756], ["H", 1.0, 0.3333, 0.2756], ["Zr", 0.0143, 0.1535, 0.7144], ["O", 0.3791, 0.8229, 0.7268], ["Zr", 0.4555, 0.9589, 0.763], ["O", 0.3247, 0.1573, 0.9616], ["O", 0.7902, 0.9437, 0.8198], ["O", 0.6612, 0.6207, 0.9128], ["Zr", 0.9517, 0.8857, 0.8349], ["O", 0.7142, 0.8503, 0.9582], ["O", 0.7765, 0.6819, 0.7394], ["O", 0.8861, 0.2735, 0.8041], ["Zr", 0.9572, 0.8375, 0.7127], ["Zr", 0.6022, 0.2861, 0.7641], ["O", 0.9494, 0.2751, 0.7398], ["O", 0.5652, 0.8081, 0.9071], ["Ta", 0.53, 0.121, 0.8743], ["Ta", 0.3097, 0.1916, 0.7269], ["O", 0.9568, 0.9805, 0.6818], ["O", 0.0252, 0.836, 0.9091], ["O", 0.1639, 0.6633, 0.9011], ["Zr", 0.4774, 0.7106, 0.708], ["O", 0.8144, 0.8205, 0.8703], ["Zr", 0.8327, 0.8081, 0.9226], ["O", 0.6632, 0.3222, 0.9591], ["Zr", 0.7272, 0.8304, 0.7707], ["O", 0.1414, 0.3068, 0.9605], ["O", 0.3862, 0.106, 0.7537], ["Ta", 0.3737, 0.5431, 0.8292], ["O", 0.7004, 0.2366, 0.8482], ["O", 0.7231, 0.4424, 0.794], ["O", 0.862, 0.7719, 0.7946], ["Zr", 0.0652, 0.4139, 0.7754], ["O", 0.4549, 0.2324, 0.858], ["O", 0.2876, 0.5169, 0.911], ["O", 0.5411, 0.705, 0.8159], ["O", 0.6615, 0.1169, 0.907], ["O", 0.8228, 0.6735, 0.6825], ["O", 0.7848, 0.451, 0.7384], ["O", 0.6012, 0.9797, 0.8528], ["O", 0.5395, 0.9768, 0.9608], ["O", 0.298, 0.6468, 0.6815], ["Zr", 0.8433, 0.4268, 0.8301], ["O", 0.8391, 0.174, 0.6842], ["O", 0.3541, 0.1944, 0.6854], ["O", 0.0384, 0.7327, 0.7395], ["O", 0.203, 0.2705, 0.7406], ["O", 0.2472, 0.4715, 0.7969], ["Zr", 0.2413, 0.7926, 0.8366], ["O", 0.5144, 0.5444, 0.6859], ["O", 0.6282, 0.3223, 0.9001], ["O", 0.8316, 0.1622, 0.9554], ["O", 0.8745, 0.9533, 0.7405], ["O", 0.1585, 0.1453, 0.9034], ["O", 0.6358, 0.9564, 0.7754], ["Zr", 0.5871, 0.4649, 0.87], ["Zr", 0.6349, 0.8165, 0.8567], ["O", 0.5687, 0.1317, 0.7948], ["O", 0.423, 0.6646, 0.9595], ["O", 0.3259, 0.8457, 0.7959], ["Ta", 0.1407, 0.4969, 0.8829], ["O", 0.1792, 0.8415, 0.9574], ["O", 0.8699, 0.6931, 0.9566], ["Zr", 0.2643, 0.234, 0.8625], ["O", 0.2979, 0.6484, 0.8511], ["Zr", 0.4887, 0.2971, 0.9349], ["Zr", 0.023, 0.1828, 0.9296], ["O", 0.5035, 0.3668, 0.7373], ["O", 0.625, 0.8439, 0.6827], ["O", 0.4308, 0.4074, 0.8335], ["O", 0.0248, 0.4982, 0.8515], ["O", 0.4207, 0.3835, 0.903], ["Zr", 0.7151, 0.0908, 0.8139], ["O", 0.8421, 0.003, 0.9124], ["O", 0.0631, 0.7907, 0.8353], ["O", 0.5543, 0.7017, 0.7474], ["O", 0.1484, 0.55, 0.7427], ["O", 0.4885, 0.4689, 0.9576], ["O", 0.8794, 0.5112, 0.9056], ["O", 0.7655, 0.5359, 0.8502], ["Zr", 0.1962, 0.0032, 0.9303], ["O", 0.1328, 0.0271, 0.7238], ["O", 0.116, 0.0788, 0.839], ["O", 0.996, 0.5432, 0.7926], ["Ta", 0.4682, 0.592, 0.9247], ["O", 0.9927, 0.4999, 0.6866], ["O", 0.3941, 0.0973, 0.9111], ["Zr", 0.8064, 0.3334, 0.9257], ["Zr", 0.8206, 0.3105, 0.7109], ["O", 0.0241, 0.0078, 0.9553], ["O", 0.3624, 0.9596, 0.8608], ["Zr", 0.8842, 0.6205, 0.7711], ["O", 0.6476, 0.1746, 0.735], ["O", 0.9707, 0.4857, 0.958], ["O", 0.1231, 0.8159, 0.6838], ["O", 0.685, 0.3667, 0.6836], ["O", 0.2104, 0.3854, 0.8583], ["O", 0.1299, 0.2809, 0.6825], ["Ta", 0.6637, 0.9726, 0.9329], ["Zr", 0.1595, 0.6773, 0.7105], ["O", 0.5074, 0.6094, 0.87], ["Zr", 0.6629, 0.5159, 0.709], ["Zr", 0.0234, 0.6609, 0.931], ["O", 0.9931, 0.3316, 0.9047]]}, "definitions": "The barrier for holes is the channel's valence edge less the insulator's, and that for electrons is the insulator's conduction edge less the channel's. By our own rule, the glass's valence edge passes over one filled level for every 20 anions, which in oxides usually puts it 0.2 to 0.7 eV under the highest, and with nitrogen can put it further. Its conduction edge passes over up to as many empty levels that are spread over fewer than ten atoms.", "run_times": ["r²SCAN and HSE06 on the channel's crystal (4 atoms): 11 s on 16 vCPUs (Intel Xeon).", "melt, quench and vibrations of the glass with PET-MAD, 6 runs (93 atoms): 1,764 to 1,951 s each on 4 vCPUs (AMD EPYC).", "r²SCAN relaxation of the glass in the DFT code, 6 runs (93 atoms): 109 to 373 s each on 16 vCPUs (AMD EPYC, Intel Xeon).", "levels of the glass in the DFT code, once with HSE06 and twice with dielectric-dependent PBE0, 6 runs (93 atoms): 173 to 375 s each on 16 vCPUs (AMD EPYC).", "melt and quench of the insulator on the channel with PET-MAD, 10 runs (270 atoms): 795 to 1,571 s each on 16 vCPUs (AMD EPYC, Intel Xeon).", "r²SCAN relaxation of the stack in the DFT code, 10 runs (360 atoms): 371 to 1,158 s each on 16 vCPUs (AMD EPYC, Intel Xeon)."]}